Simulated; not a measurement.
{"formula": "C12H17BO4S", "space_group": "P-1", "property": "effective masses", "method": {"name": "r²SCAN+rVV10 without spin–orbit coupling or phonons, as the bare bands' conductivity masses, averaged over each edge's carriers at 300 K", "program": "The DFT code and BoltzTraP2 26.3.1"}, "notes": ["A carrier's mass is the harmonic mean over directions.", "The distance to the next band is the least at one k-point, among the states within 0.1 eV of the edge.", "A density-of-states mass gives the effective density of states at 300 K, and can lie under the conductivity mass where a band isn't parabolic.", "Values are capped at 50 mₑ. A heavier mass is only rough, and the interpolation's noise can make it far too light.", "Coordinates of k are in the reciprocal axes of the conventional cell.", "The remaining notes are on the crystal's structure and ground state.", "In a crystal of molecules, the gap in r²SCAN+rVV10 was typically 35 to 45% narrower than by G₀W₀ in our tests."], "values": {"electron_mass_mₑ": 30, "electron_masses_by_direction_mₑ": {"at 6° from the normal to the bc plane": 18, "at 2° from c": 27, "at 3° from the normal to the ac plane": "over 50"}, "electron_density_of_states_mass_mₑ": 13, "effective_density_of_conduction_states_at_300_K_per_cm3": 1.2e+21, "conduction_bottom_at": "zone-boundary point k = (0.5, 0, 0.5)", "distance_to_the_next_conduction_band_eV": 0.01, "hole_mass_mₑ": 20, "hole_masses_by_direction_mₑ": {"at 18° from [1−1−1]": 14, "at 15° from [110]": 21, "at 17° from [1−11]": 33}, "hole_density_of_states_mass_mₑ": 13, "effective_density_of_valence_states_at_300_K_per_cm3": 1.2e+21, "valence_top_at": "near k = (−0.34, 0.02, 0.24)", "distance_to_the_next_valence_band_eV": 0.0}, "structure": {"cell": {"a": 7.692, "b": 9.117, "c": 9.901, "alpha": 85.2, "beta": 67.54, "gamma": 80.24}, "sites": [["C", "2i", 0.0088, 0.4251, 0.3157], ["C", "2i", 0.0227, 0.2042, 0.2076], ["C", "2i", 0.0529, 0.6418, 0.773], ["C", "2i", 0.1445, 0.1548, 0.2797], ["C", "2i", 0.1693, 0.6529, 0.9554], ["C", "2i", 0.1785, 0.815, 0.9138], ["C", "2i", 0.2887, 0.1731, 0.7122], ["C", "2i", 0.38, 0.6184, 0.2669], ["C", "2i", 0.4034, 0.7893, 0.4885], ["C", "2i", 0.4254, 0.2242, 0.9344], ["C", "2i", 0.433, 0.7724, 0.2223], ["C", "2i", 0.4977, 0.842, 0.3313], ["H", "2i", 0.0269, 0.4601, 0.6518], ["H", "2i", 0.04, 0.6391, 0.0506], ["H", "2i", 0.1725, 0.8764, 1.0057], ["H", "2i", 0.22, 0.1211, 0.8184], ["H", "2i", 0.2289, 0.2909, 0.7169], ["H", "2i", 0.2492, 0.8026, 0.5206], ["H", "2i", 0.2616, 0.6195, 0.3721], ["H", "2i", 0.2561, 0.1215, 0.6309], ["H", "2i", 0.2933, 0.6022, 0.9794], ["H", "2i", 0.3086, 0.8286, 0.8192], ["H", "2i", 0.297, 0.3039, 0.9487], ["H", "2i", 0.3376, 0.5765, 0.1859], ["H", "2i", 0.3842, 0.1138, 0.9664], ["H", "2i", 0.4366, 0.8559, 0.5595], ["H", "2i", 0.4557, 0.6725, 0.5039], ["H", "2i", 0.5015, 0.5415, 0.2743], ["H", "2i", 0.4886, 0.2532, 1.0084], ["B", "2i", 0.2741, 0.007, 0.2774], ["O", "2i", 0.0161, 0.8819, 0.8792], ["O", "2i", 0.1733, 0.5701, 0.8363], ["O", "2i", 0.2621, 0.875, 0.2275], ["O", "2i", 0.4215, 0.9992, 0.325], ["S", "2i", 0.1609, 0.3011, 0.3725]], "relaxed_in": "r²SCAN+rVV10", "starting_structure": "a measured one from the Crystallography Open Database"}, "ground_state": {"method": "r²SCAN+rVV10", "program": "dft", "energy_above_hull_meV_per_atom": 194, "magnetic_order": "none"}, "notes_on_the_results": {"notes": ["Electrons, whose edge lies at the zone-boundary point k = (0.5, 0, 0.5): 17.6 mₑ at 6° from the normal to the bc plane, 27.1 at 2° from c and 170 at 3° from the normal to the ac plane, with a harmonic mean of 30.2. Their density-of-states mass, with all bands and valleys, is 13.1 mₑ. At the edge's own wavevector, the next band lies 0.13 eV higher. Among the states within 0.1 eV of the edge, that vertical distance falls to about 0.01 eV."], "on_the_method": {"known_error": "We have no test on crystals of molecules or on bands as narrow as its electrons' and holes', whose masses depend strongly on the functional, and whose real carriers often hop as small polarons."}}, "run_times": {"this_property": ["r²SCAN+rVV10 single point with band energies, 5 runs (70 atoms, 18 k-points): from 13 s (bands at 2 k-points) to 1.7 min (bands at 320 k-points) on 16 vCPUs (Intel Xeon), summing to 4.3 min.", "BoltzTraP2, band interpolation and Boltzmann transport (70 atoms, 6 bands, 219 irreducible k-points): 3 s on 4 vCPUs (AMD EPYC).", "Together these used 70 vCPU-minutes."]}}